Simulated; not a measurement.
{"formula": "Y3PdGe2", "space_group": "Pnma", "property": "electric field gradients and quadrupole couplings", "method": {"name": "r²SCAN", "program": "our DFT code", "known_error": "In our tests on 74 crystals, none a known magnet or with a U, 83 quadrupole couplings lay typically 10% from the measured ones, but small ones can be far off, and in four salts with nearly degenerate d orbitals Fe's Mössbauer splittings were mostly 1.6 to 3 times too large."}, "notes": ["The gradients are for atoms at rest. Vzz is the tensor's principal value of largest size. A coupling is the size of eQVzz/h, for the isotope's tabulated quadrupole moment Q (Stone, IAEA, INDC(NDS)-0833, 2021). A site's number counts its element's sites in the structure's order.", "The gradient at Pd is what is left of large parts that cancel. In our repeats of gradients over 0.3 × 10²¹ V/m² that passed our other checks, our DFT code's and VASP's sizes differed by over a quarter at 3 of 36 sites of Pd and 12 of 55 of Pt.", "The gradients are those of the magnetic state, whose order, uneven filling of the orbitals or slight distortion can give a site a gradient or an asymmetry that the structure's symmetry forbids. Where it makes a site's atoms differ, the largest is given. An NQR line leaves out the hyperfine field of that order, which would split it."], "caution": "Some of these results are doubtful; see the notes after them.", "values": {"sites": {"Y1": {"Vzz_1e21_V_per_m2": 2.91, "asymmetry": 0.93}, "Y2": {"Vzz_1e21_V_per_m2": 6.0, "asymmetry": 0.79}, "Y3": {"Vzz_1e21_V_per_m2": 3.79, "asymmetry": 0.03}, "Pd": {"Vzz_1e21_V_per_m2": 18.6, "asymmetry": 0.17, "isotope": "105Pd", "quadrupole_coupling_size_MHz": 296, "highest_NQR_line_MHz": 88.5}, "Ge1": {"Vzz_1e21_V_per_m2": -4.93, "asymmetry": 0.85, "Vzz_axis": "along b", "isotope": "73Ge", "quadrupole_coupling_size_MHz": 23.4, "highest_NQR_line_MHz": 3.66}, "Ge2": {"Vzz_1e21_V_per_m2": 2.29, "asymmetry": 0.59, "Vzz_axis": "along b", "isotope": "73Ge", "quadrupole_coupling_size_MHz": 10.8, "highest_NQR_line_MHz": 1.76}}}, "structure": {"cell": {"a": 11.564, "b": 4.277, "c": 11.343}, "sites": [["Y", "4c", 0.055, 0.25, 0.1277], ["Y", "4c", 0.2188, 0.25, 0.805], ["Y", "4c", 0.3769, 0.25, 0.0591], ["Pd", "4c", 0.1271, 0.25, 0.3724], ["Ge", "4c", 0.3137, 0.25, 0.502], ["Ge", "4c", 0.4898, 0.25, 0.8111]], "relaxed_in": "r²SCAN", "starting_structure": "a calculated one from the Alexandria database"}, "ground_state": {"method": "r²SCAN", "program": "our DFT code", "energy_above_hull_meV_per_atom": 17, "magnetic_order": "ferromagnetic", "kind_of_order_is_decided_in_this_method": false}, "notes_on_the_results": {"notes": ["By Löwdin's projections, Ge1's p orbital along the axis of Vzz holds 1.17 electrons, and the two across it 1.11 each on average; Ge2's p orbital along the axis of Vzz holds 1.10 electrons, and the two across it 1.16 each on average. These counts move charge from anions to cations, so they compare only between sites with like neighbours, and to about 0.03 electron. In our tests an imbalance of under 0.2 electron followed the gradient poorly.", "At Y1, Y2, Y3 and Pd, a coarser mesh of k-points may change the gradient by up to a quarter, or by 0.04 × 10²¹ V/m² where it is small.", "Where the asymmetry is near 1, Vzz's sign and axis say little.", "The remaining notes are on the crystal's structure and ground state.", "The magnetic order is undecided, since a rougher run with opposed spins, which are slight within the atomic spheres, ended near or below parallel spins and wasn't followed up. DFT often gives a metal weak moments that the real one lacks, so this one's may not be real."]}, "run_times": {"this_property": ["Our DFT code, r²SCAN single point with electric field gradients, 2 runs (24 atoms, spin-polarised): 1.8 min (144 k-points) and 2.6 min (320 k-points) on 16 vCPUs.", "Our DFT code, r²SCAN single point (24 atoms, 144 k-points, spin-polarised): 64 s on 16 vCPUs (AMD EPYC).", "Together these used 86 vCPU-minutes."]}}